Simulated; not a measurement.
{"formula": "Ca2MgS3", "space_group": "Immm", "property": "relaxed structure and formation energy", "method": {"name": "r²SCAN", "program": "dft", "known_error": "On compounds other than oxides and halides in our tests, it missed measured formation enthalpies by 0.06 eV per atom and volumes by 1.6% on average. Its competing phases and elements may have used any of our builds. Put on one zero, their energies agreed within 0.13 meV per atom in nine of ten, but about one magnetic run in fifty ended in another state."}, "notes": ["A learned potential took the relaxation's first steps, and DFT finished it. No distortion of lower symmetry was looked for, except any that an order of spins or orbitals brings, so the crystal may be unstable against one.", "The hull is built from a list of measured and predicted phases of these elements, in the same method. Most of those were relaxed by a learned potential and then loosely by DFT, which in a few left the potential's cell as it was.", "A label such as S1 counts that element's sites, in the structure's order.", "The formation energy is relative to fcc Ca, hcp Mg and orthorhombic S₈.", "The gap in r²SCAN is typically 20 to 30% too narrow, by our tests."], "values": {"formation_energy_eV_per_atom": -2.16, "energy_above_hull_meV_per_atom": 40, "cohesive_energy_eV_per_atom": 4.62, "band_gap_eV": 3.06, "gap_is_direct": false, "least_direct_gap_eV": 3.66, "density_g_per_cm3": 2.61, "volume_Å3_per_atom": 21.31, "magnetic_order": "none", "dimensions_of_bonding": 3, "is_polar": false, "nearest_neighbours_Å": {"Mg–S": 2.66, "Ca–S": 2.77}, "neighbours": {"Ca": "6 S (2 at 2.77, 2 at 2.80 and 2 at 2.85 Å) [CaS₆ octahedron, angles 86 to 92°]", "Mg": "6 S (4 at 2.66 and 2 at 2.80 Å) [MgS₆ octahedron, angles 86 to 94°]", "S1": "4 Ca at 2.77 Å and 2 Mg at 2.80 Å", "S2": "2 Mg at 2.66 Å and 4 Ca (2 at 2.80 and 2 at 2.85 Å)"}, "shortest_distances_of_other_pairs_Å": {"Ca–Ca": 3.9, "Mg–Mg": 3.9, "Ca–Mg": 3.9}, "lowest_mixture_of_other_formulas": [{"formula": "CaS", "space_group": "Fm-3m", "share_of_atoms": 0.667, "formation_energy_eV_per_atom": -2.461, "structure_is_from": "the Materials Project"}, {"formula": "MgS", "space_group": "Fm-3m", "share_of_atoms": 0.333, "formation_energy_eV_per_atom": -1.677, "structure_is_from": "the Materials Project"}], "energy_above_that_mixture_meV_per_atom": 40}, "structure": {"cell": {"a": 3.899, "b": 5.594, "c": 11.725}, "sites": [["Ca", "4i", 0, 0, 0.3325], ["Mg", "2a", 0, 0, 0], ["S", "2d", 0.5, 0, 0.5], ["S", "4j", 0.5, 0, 0.1548]], "relaxed_in": "r²SCAN", "before_relaxation": {"source": "a calculated one from the Alexandria database", "space_group": "Immm", "cell": {"a": 3.915, "b": 5.617, "c": 11.762}, "sites": [["Ca", "4i", 0, 0, 0.3327], ["Mg", "2a", 0, 0, 0], ["S", "2d", 0.5, 0, 0.5], ["S", "4j", 0.5, 0, 0.1547]]}}, "notes_on_the_results": {"notes": ["Through its 6 S, Ca shares edges with 7 Ca and 5 Mg, and corners with 4 Ca (Ca–S–Ca 174 to 180°) and 2 Mg. Through its 6 S, Mg shares edges with 10 Ca and 2 Mg, and corners with 4 Ca and 2 Mg (Mg–S–Mg 180°).", "Another structure of this formula, one from OQMD in space group P-3m1, lies 13 meV per atom below the crystal. That structure has a formation energy of −2.173 eV per atom and 21.2 Å³ per atom, and is listed with 6 atoms in its primitive cell. On its own mesh of k-points, that structure's gap is 3.0 eV in r²SCAN.", "No moments survive from a start with parallel spins.", "The band gap is indirect, from Γ to the zone-boundary point k = (0, 0, 1). The least direct gap lies at a point near k = (0, 0, 0.84). Here k is in the reciprocal axes of the conventional cell."]}, "run_times": {"relaxation_and_ground_state": ["The learned potential PET-MAD, first guess at the structure, which DFT may not use (6 atoms): 12 s on 4 vCPUs (AMD EPYC).", "r²SCAN single point, 2 runs (6 atoms): 10 s (64 k-points, spin-polarised) and 15 s (320 k-points) on 4 vCPUs (Intel Xeon).", "r²SCAN relaxation (6 atoms, 64 k-points, 4 steps): 10 s on 4 vCPUs (Intel Xeon).", "r²SCAN single point with band energies, 3 runs (6 atoms, 64 k-points): from 7 s (bands at 18 k-points) to 13 s (bands at 96 k-points) on 4 vCPUs (Intel Xeon), summing to 31 s.", "Together these used 5.2 vCPU-minutes."]}}